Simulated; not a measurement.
{"formula": "CeBS3", "space_group": "Pna2_1", "property": "magnetic ordering temperature, exchange couplings and magnons", "method": {"name": "r²SCAN fit to collinear orders' energies, with a classical Monte Carlo", "program": "The DFT code and UppASD 6.0.2", "known_error": "Our tests had too few crystals with such spins to give its error."}, "notes": ["These values belong to the calculated collinear order, which may well not be the real one, and another order would have others.", "The Curie–Weiss temperature is much rougher than an ordering temperature, and can have the wrong sign where couplings compete.", "With the same couplings, quantum spins S would have mean-field and Curie–Weiss temperatures (S + 1)/S times as large as these classical ones.", "The remaining notes are on the crystal's structure and ground state.", "r²SCAN leaves the 4f electron of trivalent Ce at the Fermi level, which can make an insulator a metal. A partly filled 4f shell has several states in r²SCAN, and a calculation can end in one that is up to 0.1 eV per atom above the lowest.", "r²SCAN can choose the wrong magnetic order, or give one to a crystal that really has none."], "caution": "The crystal's structure or ground state is in some doubt; see the notes after the results.", "structure": {"cell": {"a": 7.687, "b": 6.023, "c": 8.979}, "sites": [["Ce", "4a", 0.115, 0.0733, 0], ["B", "4a", 0.147, 0.5953, 0.1711], ["S", "4a", 0.0023, 0.5941, 0.0132], ["S", "4a", 0.2029, 0.8658, 0.7024], ["S", "4a", 0.1721, 0.835, 0.2931]], "relaxed_in": "r²SCAN", "starting_structure": "a measured one from the Crystallography Open Database"}, "values": {"curie_temperature_K": null}, "ground_state": {"method": "r²SCAN", "program": "dft", "energy_above_hull_meV_per_atom": 0, "magnetic_order": "ferromagnetic"}, "notes_on_the_results": {"notes": ["Because of the f moments of Ce, none of the figures below is given as a value.", "The couplings are from the energies of collinear orders, with the relaxed crystal held. 15 runs were made, in cells of up to 40 atoms, of which 3 are left out, for moments that changed their sizes or directions. The k-meshes have 24 to 54 points.", "They are fitted to E = −Σ J e·e over pairs of unit vectors, so a positive J favours parallel spins. There are 7 couplings, out to 7.1 Å, which take in those of longer bonds. They have as many terms as there are energies, so nothing tests the fit. The spins are Ce 1.0 μB, by the orders' net moments. Spin–orbit coupling is left out, and the functional describes the f moments of Ce badly, so what follows may be far from the truth.", "The chief couplings in meV, each with the first atom's number of such neighbours: Ce–Ce +0.61 (2 at 4.39 Å), +0.07 (2 at 4.91 Å), +0.09 (2 at 5.47 Å), +0.50 (2 at 5.79 Å), −0.11 (2 at 5.79 Å), +0.85 (2 at 6.02 Å), −0.41 (2 at 7.05 Å).", "All of one atom's couplings add up to: Ce +3.21 meV.", "Cooled in UppASD, the model ends in a spiral with a period of about 46 Å, 0.05 meV per spin below this order. That gain is 2.8% of the cooled state's energy. In that state the Ce–Ce pairs at 5.79 Å that are parallel in this order have a mean cosine of +0.51, and the Ce–Ce pairs at 7.05 Å that are parallel in this order have a mean cosine of +0.01.", "In a classical Monte Carlo (UppASD) the cooled state orders at 6.8 K, against 13 K in mean field. That state isn't the collinear order that was calculated. The Curie–Weiss temperature is +12 K.", "The remaining notes are on the crystal's structure and ground state.", "Beside the open 4f shell of trivalent Ce, the gap in r²SCAN usually opens at the 4f levels, and one of this size was typically a third of HSE06's in our tests."]}, "run_times": {"this_property": ["r²SCAN single point, 15 runs (spin-polarised): from 2.3 min (20 atoms, 54 k-points) to 28 min (40 atoms, 24 k-points) on 16 vCPUs (AMD EPYC), summing to 2.4 h.", "UppASD, classical Heisenberg Monte Carlo temperature scan with the model's ground state (4 spins and 28 couplings per cell, supercells of some thousands of spins): 32 s on 16 vCPUs (Intel Xeon).", "Together these used 39 vCPU-hours."]}}